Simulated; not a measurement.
{"material": "amorphous SiO₂/largely crystalline HfO₂ with an oxide layer of 75% Pb and 25% Sr", "family": "dipole layers between amorphous silica and largely crystalline hafnia", "design": {"dopant": "Pb", "codopant": "Sr", "share": 25}, "added_cations_1e14_per_cm2": {"Pb": 5.44, "Sr": 1.81}, "method": "Learned potentials made this structure. NEP89 quenched the two films, and PET-MAD relaxed them, and then, with every mass set to 25 u, melted the middle of the stack at 5000 K, held it at 3200 K for 4.5 ps, cooled it to 1400 K in 9 ps and then to 100 K, and relaxed it. r²SCAN at 500 eV (PAW, Γ point, dipole correction) then relaxed it for up to 12 steps, towards 0.12 eV/Å. Atoms tagged 0 stayed where the potentials put them, and those tagged 2 moved as one body. The undoped stacks' and crystalline oxides' values were calculated beforehand in the DFT code, with the same PAW files. A threshold shift is the vacuum step of a blank, which is the same stack with a layer of HfO₂, less this stack's.", "check_against_measurements": "This method missed its check: for six elements, differences between mean shifts were 0.32 V off, where 0.25 was allowed and predicting no change gives 0.44. That supports a large change's direction, and not its size. The other quantities are unchecked. No measured shift was compared for Pb. Measured with Sr alone, in other stacks: the most negative of five caps of unknown dose (Kirsch et al., Applied Physics Letters, 2008), whose shifts were 0.25 to 0.6 V in size (Sivasubramani et al., VLSI Symposium 2007).", "limits": "There is no silicon channel, gate metal or fixed charge, and the layer was put at the interface by hand. The potentials have no explicit long-range electrostatics. PET-MAD's energies favour large dipoles more than r²SCAN's do, so it probably exaggerates differences between layers. The slab's free faces can set its gap. The melt's height is fixed by an assumed volume for each oxide, which the added thickness mostly repeats.", "note": "This is one small glass. Its step scatters from glass to glass by 0.6 to 1.2 V, depending on the layer, so only the mean of many is a prediction. A state's shares are as the DFT code divides it among the atoms, and another division would give other shares.", "zero_of_the_shifts": "The blank only adds HfO₂ to HfO₂, which should shift nothing, yet its vacuum step lies 0.26 ± 0.05 V from that of the stack with no layer, for an unknown cause. So the zero of these shifts is unsure by about that much, and those from the blank were mostly more negative than the measured ones.", "threshold_shift_of_all_cells_V": {"mean": -1.01, "standard_error": 0.082, "cells": 128, "mean_from_the_stack_with_no_layer": -0.745}, "r2SCAN": {"vacuum_step_hafnia_less_silica_eV": -0.908, "slab_gap_eV": 3.047, "highest_filled_state_shares": {"O": 0.94, "Si": 0.04, "Hf": 0.01, "Pb": 0.0, "Sr": 0.01}, "lowest_empty_state_shares": {"O": 0.39, "Si": 0.01, "Hf": 0.05, "Pb": 0.53, "Sr": 0.01}, "threshold_shift_V": -1.015, "largest_force_left_eV_per_angstrom": 0.044, "dopants": {"Pb": {"effective_coordination_number": 3.26, "oxygen_bond_angstrom": 2.323, "share_of_its_oxygens_on_Si": 0.26, "share_of_its_oxygens_on_Hf": 0.79}, "Sr": {"effective_coordination_number": 4.52, "oxygen_bond_angstrom": 2.464, "share_of_its_oxygens_on_Si": 0.29, "share_of_its_oxygens_on_Hf": 0.71}}, "Si_O_Si_bridges": 44, "oxygens_on_one_Si": 8, "O_O_bonds": 0}, "structure_from_the_learned_potentials": {"cell_angstrom": [10.5, 10.5, 29.0], "elements": "O O O O O Si O Si O O O O Si O Si O Si O Si O O O O Si O Si Si Si O Si O O O Si O Si Si O Si Si O O Si O O Si O Si O O O O O O O Si Si O O O O Si O O O O O O Si O O Si O O O O Hf O Hf Hf Hf Hf O O O O O O O Hf O O O O O O Hf O Hf Hf O O O O O O Hf O O O O Hf O Hf O O O Hf O Hf O O O O Hf O O O O O Hf Hf Hf O O Hf Hf O O Hf O Hf Hf Hf O Pb O O Sr Sr O Pb O Pb O Pb O Pb Pb O", "tags": "1110100010101001100111111110100100011111110100100011001110100000010000101121112222212122212111212212111121221121212122222211221222121111121121121111111111111111", "positions_angstrom": [[4.618, 1.339, 10.37], [2.446, 7.496, 9.487], [6.197, 5.618, 11.155], [7.817, 4.798, 7.775], [2.108, 2.468, 11.829], [1.522, 1.25, 6.024], [5.402, 3.393, 7.518], [4.64, 0.647, 6.155], [10.168, 1.6, 12.052], [2.52, 8.545, 5.204], [4.314, 4.392, 9.567], [1.077, 5.396, 6.505], [4.814, 0.162, 9.267], [9.558, 6.74, 7.736], [8.636, 4.002, 6.618], [9.31, 1.016, 8.819], [3.382, 7.184, 10.801], [3.071, 0.876, 5.91], [10.462, 2.067, 8.377], [7.004, 9.092, 13.997], [0.969, 7.681, 13.962], [7.479, 6.941, 9.311], [6.193, 0.505, 12.26], [9.946, 5.623, 11.52], [2.76, 8.083, 11.984], [1.171, 8.075, 12.454], [7.094, 9.649, 12.451], [1.106, 8.886, 5.921], [8.92, 5.842, 12.73], [4.436, 5.568, 5.523], [0.708, 10.421, 5.461], [0.537, 2.77, 9.724], [4.964, 9.688, 5.521], [10.241, 6.297, 6.316], [1.336, 2.779, 5.418], [10.007, 0.087, 12.657], [4.84, 4.686, 11.069], [0.225, 4.226, 11.92], [5.055, 1.645, 11.892], [0.6, 2.732, 11.342], [0.48, 6.878, 11.488], [9.38, 5.303, 10.013], [2.011, 4.146, 6.051], [0.611, 9.562, 12.065], [1.316, 8.785, 7.548], [4.153, 4.334, 8.003], [4.044, 1.473, 13.144], [5.995, 3.208, 5.994], [0.04, 7.7, 5.538], [4.352, 5.691, 7.144], [3.611, 5.695, 11.524], [9.88, 10.484, 14.303], [7.597, 3.036, 5.888], [9.241, 5.176, 5.649], [3.289, 10.008, 9.278], [2.603, 2.238, 13.38], [6.382, 7.136, 10.516], [9.753, 3.099, 7.36], [6.853, 8.186, 11.679], [5.626, 4.54, 5.129], [3.855, 8.33, 7.443], [4.02, 8.399, 5.813], [4.667, 7.1, 5.077], [5.421, 1.825, 5.389], [1.115, 1.322, 7.569], [6.191, 9.882, 9.558], [2.792, 3.655, 7.404], [5.012, 0.698, 7.739], [2.661, 8.774, 8.465], [3.067, 4.83, 5.009], [5.257, 3.312, 11.841], [8.626, 5.834, 8.704], [2.394, 5.989, 16.176], [5.868, 3.238, 19.952], [2.251, 2.069, 23.99], [10.134, 4.908, 17.939], [4.008, 9.57, 19.892], [4.676, 8.022, 17.11], [7.501, 8.467, 23.563], [2.249, 5.88, 22.468], [0.501, 8.468, 23.566], [0.501, 3.216, 23.565], [7.501, 6.994, 22.175], [3.703, 2.875, 18.747], [0.5, 9.718, 21.981], [2.207, 1.801, 16.596], [0.501, 1.745, 22.175], [5.752, 7.322, 23.989], [0.501, 4.468, 21.982], [5.82, 6.91, 18.465], [9.249, 9.761, 23.936], [7.314, 5.529, 18.092], [9.221, 5.778, 20.295], [2.215, 5.26, 20.235], [9.25, 2.069, 23.989], [9.24, 3.175, 20.197], [4.001, 8.466, 23.566], [7.5, 1.744, 22.175], [9.142, 6.61, 17.661], [5.75, 5.88, 22.467], [4.356, 5.571, 18.197], [9.576, 1.573, 16.616], [5.817, 5.752, 20.317], [7.166, 0.257, 18.169], [2.25, 7.32, 23.991], [9.076, 0.298, 20.184], [5.75, 0.631, 22.465], [9.25, 7.32, 23.99], [5.655, 8.383, 19.844], [0.59, 0.229, 18.135], [3.998, 4.466, 21.984], [2.294, 1.409, 18.553], [7.5, 9.717, 21.979], [2.419, 7.636, 17.132], [3.999, 9.716, 21.982], [5.731, 0.42, 20.333], [2.248, 9.762, 23.939], [2.25, 0.631, 22.466], [0.501, 6.994, 22.176], [9.251, 0.632, 22.464], [5.75, 2.071, 23.99], [5.75, 4.512, 23.941], [5.704, 2.36, 16.628], [8.587, 10.071, 12.049], [7.5, 3.216, 23.566], [4.001, 1.744, 22.176], [0.403, 7.627, 17.612], [4.0, 6.993, 22.179], [7.498, 4.467, 21.982], [2.248, 4.511, 23.942], [9.535, 1.668, 18.738], [9.251, 5.881, 22.466], [5.788, 1.765, 18.537], [2.672, 3.621, 14.171], [4.151, 0.293, 18.223], [0.869, 0.546, 15.833], [4.129, 4.503, 19.854], [9.25, 4.51, 23.939], [2.417, 0.358, 20.33], [7.364, 9.636, 19.776], [5.751, 9.762, 23.938], [0.311, 4.513, 19.805], [7.594, 4.335, 19.813], [4.001, 3.216, 23.566], [8.615, 6.936, 15.778], [4.423, 10.054, 16.003], [2.211, 9.44, 16.164], [7.756, 2.782, 18.313], [3.651, 3.89, 16.337], [0.962, 5.415, 14.387], [1.65, 1.162, 14.119], [7.246, 6.536, 13.921], [2.72, 8.256, 19.131], [8.372, 9.414, 15.752], [4.855, 7.563, 10.191], [8.006, 9.891, 8.255], [0.846, 2.673, 19.077], [0.483, 8.889, 19.679], [7.82, 3.069, 16.137], [7.94, 8.058, 18.6]]}, "structure_after_r2SCAN": {"cell_angstrom": [10.5, 10.5, 29.0], "elements": "O O O O O Si O Si O O O O Si O Si O Si O Si O O O O Si O Si Si Si O Si O O O Si O Si Si O Si Si O O Si O O Si O Si O O O O O O O Si Si O O O O Si O O O O O O Si O O Si O O O O Hf O Hf Hf Hf Hf O O O O O O O Hf O O O O O O Hf O Hf Hf O O O O O O Hf O O O O Hf O Hf O O O Hf O Hf O O O O Hf O O O O O Hf Hf Hf O O Hf Hf O O Hf O Hf Hf Hf O Pb O O Sr Sr O Pb O Pb O Pb O Pb Pb O", "tags": "1110100010101001100111111110100100011111110100100011001110100000010000101121112222212122212111212212111121221121212122222211221222121111121121121111111111111111", "positions_angstrom": [[4.648, 1.369, 10.333], [2.465, 7.496, 9.484], [6.242, 5.658, 11.119], [7.817, 4.798, 7.775], [2.214, 2.603, 11.619], [1.522, 1.25, 6.024], [5.402, 3.393, 7.518], [4.64, 0.647, 6.155], [10.262, 1.604, 11.861], [2.52, 8.545, 5.204], [4.338, 4.412, 9.56], [1.077, 5.396, 6.505], [4.822, 0.165, 9.258], [9.558, 6.74, 7.736], [8.636, 4.002, 6.618], [9.321, 1.035, 8.861], [3.416, 7.197, 10.788], [3.071, 0.876, 5.91], [10.462, 2.067, 8.377], [7.104, 9.182, 13.906], [0.969, 7.73, 13.905], [7.493, 6.97, 9.276], [6.267, 0.581, 12.22], [9.979, 5.639, 11.503], [2.813, 8.1, 11.975], [1.21, 8.077, 12.396], [7.167, 9.711, 12.357], [1.106, 8.886, 5.921], [8.958, 5.913, 12.705], [4.436, 5.568, 5.523], [0.708, 10.421, 5.461], [0.56, 2.883, 9.632], [4.964, 9.688, 5.521], [10.241, 6.297, 6.316], [1.336, 2.779, 5.418], [10.088, 0.109, 12.481], [4.89, 4.725, 11.044], [0.217, 4.229, 11.908], [5.124, 1.701, 11.83], [0.664, 2.8, 11.237], [0.546, 6.863, 11.438], [9.374, 5.317, 10.013], [2.011, 4.146, 6.051], [0.657, 9.54, 11.906], [1.316, 8.785, 7.548], [4.153, 4.334, 8.003], [4.09, 1.573, 13.066], [5.995, 3.208, 5.994], [0.04, 7.7, 5.538], [4.352, 5.691, 7.144], [3.664, 5.72, 11.508], [9.987, 10.533, 14.119], [7.597, 3.036, 5.888], [9.241, 5.176, 5.649], [3.299, 10.008, 9.277], [2.66, 2.398, 13.184], [6.406, 7.173, 10.483], [9.753, 3.099, 7.36], [6.902, 8.233, 11.622], [5.626, 4.54, 5.129], [3.855, 8.33, 7.443], [4.02, 8.399, 5.813], [4.667, 7.1, 5.077], [5.421, 1.825, 5.389], [1.115, 1.322, 7.569], [6.2, 9.893, 9.564], [2.792, 3.655, 7.404], [5.012, 0.698, 7.739], [2.661, 8.774, 8.465], [3.067, 4.83, 5.009], [5.36, 3.353, 11.787], [8.626, 5.834, 8.704], [2.634, 6.135, 15.901], [6.088, 3.436, 19.584], [2.489, 2.288, 23.603], [10.406, 5.055, 17.516], [4.244, 9.777, 19.514], [4.925, 8.19, 16.731], [7.739, 8.685, 23.176], [2.487, 6.099, 22.08], [0.738, 8.686, 23.178], [0.739, 3.435, 23.178], [7.739, 7.212, 21.788], [3.948, 3.071, 18.361], [0.738, 9.937, 21.593], [2.45, 1.922, 16.226], [0.739, 1.964, 21.788], [5.99, 7.54, 23.602], [0.739, 4.687, 21.595], [6.061, 7.105, 18.101], [9.486, 9.979, 23.549], [7.544, 5.688, 17.736], [9.473, 6.003, 19.844], [2.459, 5.474, 19.849], [9.488, 2.288, 23.602], [9.494, 3.4, 19.833], [4.239, 8.685, 23.179], [7.738, 1.962, 21.788], [9.387, 6.769, 17.419], [5.988, 6.099, 22.08], [4.628, 5.743, 17.817], [9.805, 1.812, 16.291], [6.05, 5.958, 19.942], [7.352, 0.415, 17.774], [2.488, 7.538, 23.604], [9.292, 0.52, 19.801], [5.987, 0.85, 22.077], [9.488, 7.538, 23.603], [5.878, 8.59, 19.464], [0.81, 0.424, 17.792], [4.236, 4.685, 21.597], [2.548, 1.613, 18.178], [7.738, 9.936, 21.592], [2.656, 7.818, 16.774], [4.236, 9.935, 21.594], [5.962, 0.637, 19.953], [2.486, 9.98, 23.552], [2.488, 0.85, 22.078], [0.739, 7.213, 21.789], [9.488, 0.85, 22.077], [5.988, 2.289, 23.602], [5.988, 4.731, 23.554], [5.943, 2.553, 16.25], [8.643, 10.118, 11.885], [7.738, 3.434, 23.178], [4.238, 1.963, 21.789], [0.639, 7.784, 17.276], [4.238, 7.211, 21.792], [7.736, 4.686, 21.595], [2.485, 4.73, 23.555], [9.788, 1.9, 18.391], [9.489, 6.099, 22.079], [6.008, 1.96, 18.162], [2.714, 3.79, 13.943], [4.386, 0.487, 17.849], [1.024, 0.673, 15.558], [4.367, 4.703, 19.469], [9.488, 4.728, 23.551], [2.643, 0.552, 19.947], [7.584, 9.843, 19.407], [5.989, 9.98, 23.551], [0.575, 4.714, 19.413], [7.812, 4.512, 19.448], [4.238, 3.434, 23.179], [8.785, 7.097, 15.558], [4.638, 10.237, 15.592], [2.427, 9.603, 15.801], [7.977, 2.951, 17.974], [3.917, 4.079, 15.963], [0.89, 5.468, 14.467], [1.642, 1.333, 13.821], [7.303, 6.662, 13.882], [2.959, 8.453, 18.766], [8.524, 9.542, 15.635], [4.879, 7.591, 10.168], [8.075, 9.859, 8.356], [1.115, 2.882, 18.724], [0.727, 9.105, 19.314], [8.041, 3.263, 15.77], [8.166, 8.246, 18.28]]}, "run_times": ["melt and quench of 2 cells with the learned potential PET-MAD, 64 runs (160 atoms): 2,044 to 4,398 s each on 4 vCPUs (AMD EPYC, Intel Xeon).", "r²SCAN relaxation, 128 runs (160 atoms): 132 to 1,260 s each on 16 vCPUs (AMD EPYC, Intel Xeon).", "HSE06 single point, 4 runs (160 atoms): 402 to 963 s each on 16 vCPUs (AMD EPYC, Intel Xeon)."]}